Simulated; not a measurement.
{"formula": "Na2EuInSb2", "space_group": "Pmc2_1", "property": "band gap", "method": {"name": "HSE06, without phonons or spin–orbit coupling", "program": "dft", "known_error": "In our tests HSE06 closed several narrow gaps, of up to 0.3 eV, and an optical one of 0.75 eV. A zero can also be false where the real crystal has a lower symmetry."}, "notes": ["The run keeps the crystal's symmetry, so it could miss a gap that needs orbitals or charges to order.", "The remaining notes are on the crystal's structure and ground state.", "r²SCAN can make the volume of a compound of divalent Eu 5% too small."], "caution": "The crystal's structure or ground state is in some doubt; see the notes after the results.", "values": {"band_gap_eV": 0.0}, "structure": {"cell": {"a": 4.561, "b": 9.098, "c": 8.592}, "sites": [["Na", "2a", 0, 0.1797, 0], ["Na", "2b", 0.5, 0.0836, 0.321], ["Eu", "2a", 0, 0.4429, 0.3984], ["In", "2b", 0.5, 0.3031, 0.7374], ["Sb", "2a", 0, 0.1418, 0.6092], ["Sb", "2b", 0.5, 0.3934, 0.1236]], "relaxed_in": "r²SCAN+rVV10", "starting_structure": "a calculated one, made by putting other elements into a structure from the Materials Project or the Crystallography Open Database and relaxing it with the learned potential PET-OMat"}, "ground_state": {"method": "r²SCAN+rVV10", "program": "dft", "energy_above_hull_meV_per_atom": 58, "band_gap_eV": 0.0, "band_gap_with_spin_orbit_eV": 0.0, "magnetic_order": "antiferromagnetic"}, "notes_on_the_results": {"notes": ["The remaining notes are on the crystal's structure and ground state.", "r²SCAN puts europium's filled 4f states too high, which often closes a gap. In that functional the crystal's electrons nearly fill whole bands, so the real one may well be a semiconductor.", "r²SCAN+rVV10 can choose the wrong magnetic order in a metal."]}, "run_times": {"this_property": ["HSE06 single point with band energies (12 atoms, 54 k-points, bands at 9 k-points, spin-polarised): 2.7 min on 16 vCPUs (Intel Xeon).", "HSE06 single point with band energies (12 atoms, 54 k-points, bands at 9 k-points, spin-polarised): 1.7 min on 32 vCPUs (Intel Xeon).", "PBEsol+U single point, 2 runs (12 atoms, 8 k-points, spin-polarised): 17 to 21 s each on 4 vCPUs (Intel Xeon).", "PBEsol+U search for the lowest filling of the orbitals (12 atoms, 8 k-points, spin-polarised, light settings): 71 s on 4 vCPUs (Intel Xeon).", "Together these used 1.7 vCPU-hours."]}}